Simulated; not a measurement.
{"formula": "BaMn2As2", "space_group": "I4/mmm", "property": "the paramagnet's gap, local moments and mass enhancement, from its d electrons' repulsion", "method": {"name": "DFT+DMFT, starting from the crystal as relaxed in r²SCAN", "program": "w2dynamics 1.1.5; Quantum ESPRESSO 7.5; TRIQS 4.0.2", "settings": {"double_counting": "following", "bands": "pbesol", "kelvin": 600, "anion_u": true}, "run_in": "PBEsol+DMFT at 600 K", "by_quantity": ["band gap: PBEsol+DMFT at 600 K, paramagnetic"], "in_general": "Dynamical mean-field theory solves open d shells' density–density repulsion by quantum Monte Carlo, without magnetic order, spin–orbit coupling or correlations between atoms. It starts from DFT, with a fixed U lowering anions' p levels. U is from linear response (±0.5 eV), and J 70% of the atom's. Gaps are mostly within 1 eV of measurement (Fe₂O₃'s is nearly doubled), γ within about threefold. Some Mott insulators stay metallic. This calculation starts from PBEsol's bands. In our tests its gaps on r²SCAN's and PBEsol's bands differed by up to about 0.8 eV, either way. On r²SCAN's its γ was lower in 9 of 10 metals, typically by 15%, and so further below measurement in 8. On r²SCAN's bands over a third of the high-spin oxides of Mn, Fe and Co didn't settle, and so got no values. On PBEsol's, the fluoride MnF₂'s gap is 2 to 4 eV too narrow. Quantum ESPRESSO gives the bands and U. TRIQS gives the orbitals and lattice sums, and w2dynamics the Monte Carlo, which TRIQS repeats. Our own scripts run the loop, fit the self-energy, and derive gaps, masses and γ.", "caveats": ["Hund's coupling, the double counting and the use of a U on anions were chosen here to suit measured gaps, masses and heat capacities, perhaps including this crystal's."]}, "notes": ["DFT+DMFT of the paramagnet at 600 K, by w2dynamics and TRIQS on Quantum ESPRESSO's PBEsol bands without spin. The p levels are lowered by a fixed U, from linear response in other compounds: 2 eV on As. The d shells have U from linear response and J at 70% of the free atom's: 5.9 and 0.76 eV for Mn."], "values": {"paramagnet's_state_by_DMFT_(insulator_semimetal_bad_metal_damped_metal_or_Fermi_liquid)": "bad metal", "paramagnet's_gap_by_DMFT_in_eV": 0, "magnetic_ions'_share_of_the_states_at_the_poorer_edge_of_the_gap_by_DMFT_taken_as_0_if_there_is_no_gap_or_a_wide_band_sets_it_in_%": 0, "mass_enhancement_by_DMFT": null, "electronic_heat_capacity_coefficient_γ_by_DMFT_per_formula_unit_in_mJ/(mol_K²)": null, "paramagnet's_largest_lasting_local_moment_along_one_axis_by_DMFT_in_μB": 4.5, "largest_instantaneous_local_moment_along_one_axis_by_DMFT_in_μB": 4.59}, "structure": {"cell": {"a": 4.162, "c": 13.491}, "sites": [["Ba", "2a", 0, 0, 0], ["Mn", "4d", 0, 0.5, 0.25], ["As", "4e", 0, 0, 0.3593]], "relaxed_in": "r²SCAN", "starting_structure": "a calculated one from the Materials Project"}, "notes_on_the_results": {"notes": ["The paramagnet has no gap. Within a few kT of the Fermi level it has 0.05 states per eV per atom, against 1.97 in the bands. Those states are 21% Mn d. It is a bad metal: at 600 K, electrons in all of Mn's d orbitals scatter off their moments too strongly to form quasiparticles, so no mass is given. The other states may still conduct well.", "Mn's d shell holds 5.21 electrons with its share of the bonds (5.99 in the bands), and that number fluctuates by ±0.56. The density was held fixed, and its feedback would undo part of so large a shift. Electrons in each orbital (x lies along a, and z at right angles to a and b): e (dxy) 1.03; e (dz²) 1.03; t₂ (dxz and dyz) 1.05 × 2; t₂ (dx²−y²) 1.06.", "Mn's moment is 4.59 μB at any instant, as a root mean square along one axis, and 4.54 μB of that lasts rather than being screened. Independent electrons with these occupations would have 1.58 μB at any instant. Its d states peak at about −2.2 and +2.0 eV from the Fermi level. Peaks that lie over 1 eV away are rough, and may merge. A broad band may give none, though it holds many states. A lasting moment is the square root of the spin's correlation over an imaginary time of ħ/2kT. In a Fermi liquid it shrinks on cooling, and under about 0.15 μB it can't be told from zero."]}, "run_times": {"this_calculation": ["Quantum ESPRESSO, DFPT@PBEsol linear-response Hubbard U with its ground state (5 atoms, 1 perturbed atom, coarse k- and q-meshes): 5.8 min on 16 vCPUs (Intel Xeon)."]}}